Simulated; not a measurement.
{"formula": "GeSe2", "space_group": "P2_1/c", "property": "point defect", "of": {"defect": "interstitial H"}, "method": {"name": "r²SCAN+rVV10 supercell at one k-point, searched from several starting structures in PBEsol, corrected for its size, and set against HSE06's band edges, with the energies of the states that are stable or nearly so from a larger supercell of 192 atoms", "program": "VASP 6.6.1, with our DFT code for the band edges and the permittivity, and pydefect 0.10.1 for the correction", "known_error": "This sort of defect wasn't checked systematically, but donors' levels deeper than 0.1 eV were 0.4 eV from measured ones on average, and anion vacancies' 0.6 eV; formation energies were 0.5 eV off for Schottky and Frenkel pairs, nearly all in halides, and a like calculation of neutral oxygen vacancies was 0.8 eV off; those tests had no larger supercell."}, "notes": ["Charges from +1 to −1 were calculated, in a supercell of 96 atoms whose images lie 13.7 Å apart. There, at one mean-value k-point, away from Γ, VASP relaxed 45 defect structures with PBEsol, and then, with r²SCAN+rVV10, the best at each charge that the defect held. A relaxation stops, often at its first step in the second functional, once it is predicted to gain under 4 meV more in the first or 8 meV in the second, and that gain is counted. One that runs out of steps may have up to 50 meV left. The size correction (after Kumagai and Oba) uses a static permittivity of 5.4 to 9.5 by axis.", "H₂ is taken as no richer than at 1000 K and 1 bar, and all else is at 0 K.", "Only its likeliest places were calculated, so a lower one may have been missed. Only the nearest neighbours are listed, so longer bonds may be left out. HSE06 often makes so wide a gap too narrow, by a few tenths of an eV or, in the widest, by over 2 eV, so levels may lie further from one edge or both than is given, and one just inside the true gap may be missed. The edges' error also passes into the formation energies of charged states, and of those with a shallow or localised carrier.", "The remaining notes are on the crystal's structure and ground state.", "A real form can lie above another if it is made at high pressure or temperature. DFT can also misrank two forms, as r²SCAN puts rutile above anatase, and hcp Co above bcc.", "The gap in r²SCAN+rVV10 is typically 20 to 30% too narrow, by our tests."], "caution": "Some of these results are doubtful; see the notes after them.", "structure": {"cell": {"a": 7.035, "b": 16.937, "c": 11.844, "beta": 90.84}, "sites": [["Ge", "4e", 0.1708, 0.1492, 0.2772], ["Ge", "4e", 0.1592, 0.5005, 0.2994], ["Ge", "4e", 0.342, 0.1537, 0.7216], ["Ge", "4e", 0.326, 0.6903, 0.2269], ["Se", "4e", 0.0824, 0.6605, 0.0948], ["Se", "4e", 0.1585, 0.2449, 0.1334], ["Se", "4e", 0.174, 0.0223, 0.1927], ["Se", "4e", 0.2296, 0.116, 0.9019], ["Se", "4e", 0.2774, 0.0358, 0.6195], ["Se", "4e", 0.326, 0.6775, 0.791], ["Se", "4e", 0.3278, 0.6071, 0.3863], ["Se", "4e", 0.4259, 0.1705, 0.4034]], "relaxed_in": "r²SCAN+rVV10", "starting_structure": "a calculated one from the Materials Project"}, "values": {"host_band_gap_eV": 2.44, "stable_charges": null, "transition_levels": [{"charges": "+1/0", "above_valence_band_eV": null, "below_conduction_band_eV": null}, {"charges": "0/-1", "above_valence_band_eV": null, "below_conduction_band_eV": null}], "formation_energy_with_fermi_level_at_valence_band_top_eV": {"+1": 0.23, "0": null, "-1": 3.31}, "formation_energy_with_fermi_level_in_mid_gap_eV": null, "growth_for_these_energies": {"favours_the_defect": "most", "chemical_potentials_from_elements_at_0_K_eV": {"H": -0.71}, "in_equilibrium_with": ["H₂ gas at 1000 K and 1 bar"]}, "unpaired_electrons": {"+1": 0, "0": 1, "-1": 0}}, "ground_state": {"method": "r²SCAN+rVV10", "program": "our DFT code", "energy_above_hull_meV_per_atom": 9, "magnetic_order": "none"}, "notes_on_the_results": {"notes": ["Aligned by the mean electrostatic potential, HSE06's valence-band top lies 0.29 eV below r²SCAN+rVV10's, and its conduction-band bottom 0.29 eV above r²SCAN+rVV10's, whose gap is 1.86 eV with the supercell's settings. Unless it is said below, a deep level stays put while those edges move, so its depth changes by that edge's shift.", "With r²SCAN+rVV10, VASP also relaxed the states that are stable or nearly so in a larger supercell, of 192 atoms whose images lie 18.3 Å apart, and corrected them likewise. That changed their energies by 0.00 eV at +1, −0.02 eV at 0, −0.01 eV at 0 with the electron trapped and 0.00 eV at −1. The results include those changes, while the structures, the relaxation that follows a capture and any other state's energy are the first cell's. Counting from the valence-band top, the first cell alone gave (+1/0) at 1.43 eV; (0/−1) unsettled at 1.64 eV. Not all of that is settled.", "The charges' crossing (+1/−1) lies 1.54 eV above the valence-band top.", "At a charge of +1, it has 1 Se at 1.50 Å. At a charge of −1, it has 1 Se at 1.50 Å, and one Se atom has moved 1.0 Å towards it. At a charge of 0 the defect has the localised electron. 28% of its orbital is on one Ge, with 54% in all on four Se nearby. The Ge's 4 bonds to Se, of 2.34 to 2.52 Å, lengthen by between 0.06 and 0.30 Å. The Ge moves 0.24 Å relative to those neighbours.", "The following capture's numbers are only for information, and aren't settled, since the energy of one of its two charges isn't. At a charge of 0 the defect can capture a hole from the valence-band top, which frees 1.42 eV. The atoms then move, by 9.1 amu^½ Å in mass-weighted distance, and give 0.62 eV to phonons, so the emission peaks at 0.80 eV. Of that relaxation, 0.04 eV is the correction for the cell's size, mostly for the ions' polarisation beyond it. The motion and its forces are only those within the cell. By the forces that set off that motion, the phonons' mean energy is 18 meV, and so the Huang–Rhys factor is 34. That makes the band 0.25 eV wide at half its height in the cold, and 0.43 eV at 300 K. The two states' parabolas cross 0.26 eV up, which is the classical barrier to capture without light. Any error in HSE06's gap passes into these energies.", "At a charge of 0 the electron is loosely trapped. In our tests such ones came out up to 1.1 eV deeper than in HSE06, so that charge's energy and levels aren't settled. That charge may be the lowest in mid-gap, so the energy there isn't settled. H is bonded at −1 as it is at +1, so it isn't a hydride there, and the two electrons are on the host.", "These numbers aren't settled, and are only for information. The charges that came out stable are +1, 0 and −1. With the Fermi level at the valence-band top, the formation energy came out at 1.65 eV at a charge of 0. A localised carrier's energy is from an orbital of the distorted cell without it, and moves with its band edge from r²SCAN to HSE06. Counted from the valence-band top, the runs put the level (+1/0) at 1.42 eV and the level (0/−1) at 1.66 eV. In mid-gap the formation energy came out at 1.45 eV.", "The remaining notes are on the crystal's structure and ground state.", "The crystal lies 9 meV per atom above another structure of this formula, one from the Materials Project in space group I-42d, whose strongest bonds, judged by their lengths, form a three-dimensional network."]}, "run_times": {"this_property": ["Our DFT code, r²SCAN single point (48 atoms, 8 k-points): 43 s on 4 vCPUs (AMD EPYC 9R45).", "Our DFT code, r²SCAN single point (48 atoms, 36 k-points): 36 s on 16 vCPUs (AMD EPYC).", "Our DFT code, r²SCAN single point with band energies, 4 runs (48 atoms): from 37 s (8 k-points, bands at 10 k-points) to 62 s (8 k-points, bands at 27 k-points) on 16 vCPUs (Intel Xeon), summing to 3.1 min.", "Our DFT code, HSE06 single point with band energies (48 atoms, 4 k-points, bands at 2 k-points): 50 min on 32 vCPUs (AMD EPYC).", "Our DFT code, r²SCAN DFPT Γ-point phonons, permittivity and Born charges with their ground state (48 atoms, 12 k-points, 30-point k-mesh for the density and further k-points of its own for the field's response): 30 min on 16 vCPUs (Intel Xeon).", "pydefect, finite-size charge corrections, 54 runs: 2 to 8 s each on 4 vCPUs, summing to 2.6 min.", "Its runs, timed or not, include those on the perfect crystal, and any on an element, but not those behind its hull of competing phases."]}}